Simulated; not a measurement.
{"formula": "Li2TaO3", "space_group": "Immm", "property": "orbital make-up of the electronic states", "method": {"name": "r²SCAN, with Löwdin's projections of the states", "program": "our DFT code", "known_error": "In our tests on 61 crystals, our DFT code and VASP agreed within 0.05 eV on a centre and 1 point on a share nine times in ten, but another choice of orbitals often changes a share by 10 to 60% of itself, and typically moves a centre by 0.1 eV, or by 0.3 for an early metal's d and 0.7 for a metal's p."}, "notes": ["Our DFT code projects the states on free atoms' orbitals, made orthogonal by Löwdin's method, and our own script averages over energy, so counts and shares are approximate.", "A shell's centre is the mean energy of the middle 80% of its filled states, over all its element's atoms, and its marks are the means around their 10% and 90% points. Its count includes its share of the bonds, so a formally empty shell has one too.", "What a shell has below the lowest energy that is counted, as in the 2s bands of N, O and F, is left out, so its count can be short.", "Energies are from the Fermi level, and states are counted down to −12 eV. A shell may have gaps between its marks, so its centre is a mean and needn't be a level. Weight in a distant band can pull a mark far out, and the centre too.", "Densities of states are of both spins, and are converged to about 5%, except beside narrow peaks and in dips. Those at the Fermi level are averaged over about 0.1 eV, so beside a steep edge they take in its tail.", "The rest of the states lies in shells that aren't named, such as most elements' outer s, or in no orbital, as between the atoms. Most metals' empty p shells aren't projected on, so their neighbours' counts and shares take in part of that weight.", "These states are calculated without spin–orbit coupling, which would split Ta 5d."], "values": {"filled_shells": {"Ta 5d": {"electrons_per_atom": 2.8, "centre_eV": -5.78, "lower_mark_eV": -8.4, "upper_mark_eV": -0.4}, "O 2p": {"electrons_per_atom": 5.1, "centre_eV": -6.14, "lower_mark_eV": -8.1, "upper_mark_eV": -4.6}}, "states_at_the_fermi_level_per_eV_per_atom": 0.18, "mean_states_per_eV_per_atom_in_ranges_from_the_fermi_level": {"−1.5 to 0 eV": 0.11, "−0.3 to 0 eV": 0.16, "0 to 0.3 eV": 0.2, "0 to 1.5 eV": 0.23}, "shares_at_the_fermi_level_percent": {"Ta 5d": 78, "O 2p": 19, "the rest": 3}, "states_at_the_fermi_level_per_eV_per_atom_of_its_element": {"Ta 5d": 0.87, "O 2p": 0.07}}, "structure": {"cell": {"a": 2.863, "b": 3.998, "c": 9.543}, "sites": [["Li", "4i", 0, 0, 0.3101], ["Ta", "2a", 0, 0, 0], ["O", "2d", 0.5, 0, 0.5], ["O", "4j", 0.5, 0, 0.1607]], "relaxed_in": "r²SCAN", "starting_structure": "a calculated one from the Alexandria database"}, "ground_state": {"method": "r²SCAN", "program": "our DFT code", "energy_above_hull_meV_per_atom": 100, "magnetic_order": "none"}, "notes_on_the_results": {"notes": ["Within 1.5 eV of the Fermi level the density of states, per eV and atom and averaged over about 0.1 eV, is highest (0.33) at +1.45 eV. Within 1.5 eV of the Fermi level it is lowest (0.011) at the lower end of that range."]}, "run_times": {"this_property": ["Our DFT code, r²SCAN single point with density of states (6 atoms, 13×13×13 k-mesh, 24×24×24 k-mesh for the density of states): 15 s on 16 vCPUs (AMD EPYC)."]}}